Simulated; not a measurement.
{"formula": "Ca2Sb", "space_group": "I4/mmm", "property": "infrared spectrum", "method": {"name": "r²SCAN+rVV10, from the harmonic vibrations at Γ and the Born charges, with the response to a field in r²SCAN", "program": "dft", "known_error": "In our tests of r²SCAN on 200 measured infrared and Raman lines of 41 crystals, half of the frequencies were within 1.6% and nine in ten within 7%, soft ones worst, but no intensity was compared with a measurement."}, "notes": ["By symmetry, the optical modes are 2A1g + 2Eg, seen in Raman spectra alone; 2A2u + 3Eu, seen in infrared spectra alone; and B2u, seen in neither.", "The lines are at their harmonic, transverse frequencies. Stability away from Γ wasn't calculated. Intensities are areas, averaged over directions and for a mole of the formula as it's written. A relative one has the largest as 100, and is null where symmetry forbids the line. Brackets give the direction of the field that is absorbed. Only the main shares of the kinetic energy are given. A line with no motion named may still stretch bonds.", "The remaining notes are on the crystal's structure and ground state.", "The ground state's two gaps alone don't show whether spin–orbit coupling has inverted the bands."], "caution": "Some of these results are doubtful; see the notes after them.", "values": {"infrared_active_lines": 5, "strongest_line_cm-1": null}, "structure": {"cell": {"a": 4.74, "c": 16.645}, "sites": [["Ca", "4c", 0, 0.5, 0], ["Ca", "4e", 0, 0, 0.1752], ["Sb", "4e", 0, 0, 0.3644]], "relaxed_in": "r²SCAN+rVV10", "starting_structure": "a calculated one from the Materials Project"}, "ground_state": {"method": "r²SCAN+rVV10", "program": "dft", "energy_above_hull_meV_per_atom": 0, "magnetic_order": "none"}, "notes_on_the_results": {"notes": ["In r²SCAN+rVV10 the gap is only 0.08 eV, which is too small for us to rely on the response to a field. So the spectrum's numbers are only as calculated, and none but the number of lines counts as a value.", "The Born charges, as means over directions and each element's atoms, are 1.69 for Ca and −3.38 for Sb.", "The highest longitudinal wave lies at 237 cm⁻¹.", "Spin–orbit coupling may invert the bands, and these values, which leave it out, could then be far off.", "The remaining notes are on the crystal's structure and ground state.", "In r²SCAN+rVV10, a gap as narrow as this crystal's is often half the real one, or less."]}, "run_times": {"this_property": ["r²SCAN+rVV10 finite-difference Γ-point phonons with their ground state (6 atoms, 243 k-points): 32 s on 16 vCPUs (AMD EPYC).", "r²SCAN DFPT permittivity and Born charges with their ground state (6 atoms, 243 k-points, 243-point k-mesh for the density and further k-points of its own for the field's response): 30 s on 16 vCPUs (AMD EPYC).", "Together these used 17 vCPU-minutes."]}}